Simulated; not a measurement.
{"formula": "Ca2MnGaO5", "space_group": "Pnma", "property": "magnetic ground state among collinear orders", "method": {"name": "r²SCAN+U (U = 1.7 eV on Mn)", "program": "dft", "known_error": "On oxides and halides with a U in our tests, it told rightly whether a magnet has a net moment or is an antiferromagnet in 158 of 184, missed measured ordered moments by 0.3 μB on average, and gave an order to 10 of 11 that really have none. Its competing phases and elements may have used one too. Put on one zero, their energies agreed within 0.13 meV per atom in nine of ten, but about one magnetic run in fifty ended in another state."}, "notes": ["The moments are spins alone, and a site's is that within a sphere whose radius is about 0.4 of its atom's shortest bond.", "The polarisation is averaged over about 0.1 eV."], "caution": "Some of these results are doubtful; see the notes after them.", "values": {"magnetic_order": "ferromagnetic", "kind_of_order_is_decided_in_this_method": false, "net_moment_μB_per_formula_unit": 4.0, "magnetisation_T": 0.42, "site_moments_μB": {"Mn": 3.37}, "spin_polarisation_at_fermi_level_percent": 100, "whole_band_gap_of_the_insulating_spin_eV": 3.78, "list_of_orders": [{"order": "parallel spins", "energy_meV_per_magnetic_atom": 0}, {"order": "spins opposed in none of the Mn–Mn pairs at 3.84 Å and half at 7.49 Å", "energy_meV_per_magnetic_atom": 4.5}, {"order": "spins opposed in none of the Mn–Mn pairs at 3.84 Å and all at 7.49 Å", "energy_meV_per_magnetic_atom": 5.4}, {"order": "spins opposed in 1/4 of the Mn–Mn pairs at 3.84 Å and half at 7.49 Å", "energy_meV_per_magnetic_atom": 24}, {"order": "spins opposed in all of the Mn–Mn pairs at 3.84 Å and all at 7.49 Å", "energy_meV_per_magnetic_atom": 49}]}, "structure": {"cell": {"a": 5.322, "b": 14.975, "c": 5.541}, "sites": [["Ca", "8d", 0.019, 0.1099, 0.4753], ["Mn", "4a", 0, 0, 0], ["Ga", "4c", 0.0459, 0.25, 0.9343], ["O", "4c", 0.3973, 0.25, 0.8756], ["O", "8d", 0.0346, 0.644, 0.9264], ["O", "8d", 0.236, 0.5149, 0.2686]], "relaxed_in": "r²SCAN+U (U = 1.7 eV on Mn)", "starting_structure": "a calculated one from the Materials Project"}, "ground_state": {"method": "r²SCAN+U", "program": "dft", "energy_above_hull_meV_per_atom": 0}, "notes_on_the_results": {"notes": ["By their coarse meshes of k-points, the list's energies can be several meV off.", "The magnetic order is undecided, since the lowest states are too close to rank with confidence. One of them has opposed spins and no net moment, and the values are for another. The pairs that O bridges at over 140° are Mn–O–Mn at 3.84 Å (165°).", "This is the lowest state found from 17 collinear starts. The list's distances and energies, per Mn, are from rougher runs with fewer k-points, on the structure relaxed from parallel spins. With the two compared states relaxed and with the full k-points, the best other state lies 1.5 meV per Mn higher. The list leaves out further states, from +28 up.", "The electrons with a U may settle in several states, and this is the lowest that a search found in this cell.", "It is a half-metal, with its gap in the minority spin.", "The crystal comes out as a metal with its U, which suits insulators: a U favours moments, and an order of charges or orbitals that would open a gap can be missed."]}}